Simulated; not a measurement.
{"formula": "Mg14AlBi", "space_group": "Amm2", "property": "plasma frequency and Fermi velocity", "method": {"name": "r²SCAN", "program": "The DFT code and BoltzTraP2 26.3.1", "known_error": "In our tests on 28 metals, its plasma frequencies missed the measured ones by 13% in the median and were mostly too high, most of all in the magnets Fe and FeSn, at 1.7 and 2.6 times the measured."}, "notes": ["BoltzTraP2 interpolated the bands from 4874 irreducible k-points. The sums over the Fermi surface are at 300 K, without spin–orbit coupling. The plasma frequency is Drude's, unscreened. All electrons are taken to have one mean free path λ, which isn't calculated. Correlations that make electrons heavier are left out."], "caution": "The crystal's structure or ground state is in some doubt; see the notes after the results.", "structure": {"cell": {"a": 10.32, "b": 6.408, "c": 10.962}, "sites": [["Mg", "2a", 0, 0, 0], ["Mg", "2a", 0, 0, 0.4991], ["Mg", "4c", 0.245, 0, 0.6699], ["Mg", "4c", 0.2535, 0, 0.167], ["Mg", "4d", 0, 0.2487, 0.2505], ["Mg", "4e", 0.5, 0.2494, 0.7514], ["Mg", "8f", 0.2512, 0.2443, 0.9177], ["Al", "2b", 0.5, 0, 0.0042], ["Bi", "2b", 0.5, 0, 0.5035]], "relaxed_in": "r²SCAN", "starting_structure": "a calculated one from the Alexandria database"}, "values": {"plasma_frequency_eV": 5.03, "rms_fermi_velocity_1e5_m_per_s": 7.81, "resistivity_times_mean_free_path_1e-16_ohm_m2": 16.0, "lowest_plasma_frequency_eV": 4.92, "highest_plasma_frequency_eV": 5.12, "resistivity_times_mean_free_path_along_best_axis_1e-16_ohm_m2": 15.5, "resistivity_times_mean_free_path_along_worst_axis_1e-16_ohm_m2": 16.9}, "ground_state": {"method": "r²SCAN", "program": "dft", "energy_above_hull_meV_per_atom": 60, "magnetic_order": "none"}, "notes_on_the_results": {"notes": ["The plasma frequency is 5.12 eV along a, 5.05 along b and 4.92 along c, with a root mean square of 5.03. On their own k-mesh, these sums have 0.36 states per eV and atom at the Fermi level.", "The resistivity times λ is 15.5 × 10⁻¹⁶ Ω m² along a, 15.6 along b and 16.9 along c, with a harmonic mean of 16.0.", "The remaining notes are on the crystal's structure and ground state.", "Another structure of this formula, one from the Materials Project in space group P-6m2, lies 14 meV per atom below the crystal."]}, "run_times": {"this_property": ["r²SCAN single point with band energies, 13 runs (16 atoms, 120 k-points): from 15 s (bands at 46 k-points) to 2.4 min (bands at 1,625 k-points) on 16 vCPUs (AMD EPYC), summing to 16 min.", "BoltzTraP2, band interpolation and Boltzmann transport, 5 runs (16 atoms): from 5 s (9 bands, 46 irreducible k-points) to 25 s (9 bands, 1,813 irreducible k-points) on 4 vCPUs (AMD EPYC), summing to 52 s.", "BoltzTraP2, band interpolation and Boltzmann transport (16 atoms, 9 bands, 4,874 irreducible k-points): 96 s on 32 vCPUs (Intel Xeon).", "Together these used 5.1 vCPU-hours."]}}